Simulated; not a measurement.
{"formula": "LaY4Al2", "space_group": "R-3m", "property": "relaxed structure and formation energy", "method": {"name": "r²SCAN", "program": "dft", "known_error": "On alloys and other crystals with few anions or none in our tests, it missed measured formation enthalpies by 0.05 eV per atom and volumes by 1.5% on average. Its competing phases and elements may have used any of our builds. Put on one zero, their energies agreed within 0.13 meV per atom in nine of ten, but about one magnetic run in fifty ended in another state."}, "notes": ["A learned potential took the relaxation's first steps, and DFT finished it. No distortion of lower symmetry was looked for, except any that an order of spins or orbitals brings, so the crystal may be unstable against one.", "The hull is built from a list of measured and predicted phases of these elements, in the same method. Most of those were relaxed by a learned potential and then loosely by DFT, which in a few left the potential's cell as it was.", "In our tests the cohesive energies of 22 transition metals missed by 0.4 eV per atom on average, and a compound carries its elements' errors in proportion.", "The states at the Fermi level are averaged over about 0.1 eV.", "A label such as Y1 counts that element's sites, in the structure's order.", "The formation energy is relative to double hcp La, hcp Y (ferromagnetic in r²SCAN, unlike the real metal; the moments lower that metal by about 40 meV per Y atom) and fcc Al.", "Our list of phases has no other structure of this formula, so none was compared."], "values": {"formation_energy_eV_per_atom": -0.225, "energy_above_hull_meV_per_atom": 64, "cohesive_energy_eV_per_atom": 4.17, "band_gap_eV": 0.0, "states_at_fermi_level_per_eV_per_atom": 0.77, "unenhanced_sommerfeld_coefficient_mJ_per_K2_per_mol_of_atoms": 1.82, "density_g_per_cm3": 4.57, "volume_Å3_per_atom": 28.46, "magnetic_order": "none", "dimensions_of_bonding": 3, "is_polar": false, "nearest_neighbours_Å": {"Y–Al": 2.98, "La–Al": 3.36}, "neighbours": {"La": "6 Al at 3.36 Å and 8 Y (2 at 3.66 and 6 at 3.71 Å)", "Y1": "1 Al at 2.98 Å, 9 Y (3 at 3.17, 3 at 3.53 and 3 at 3.83 Å) and 1 La at 3.66 Å", "Y2": "4 Al (3 at 3.21 and 1 at 3.27 Å), 7 Y (3 at 3.53, 3 at 3.83 and 1 at 3.88 Å) and 3 La at 3.71 Å", "Al": "5 Y (1 at 2.98, 3 at 3.21 and 1 at 3.27 Å) and 3 La at 3.36 Å"}, "shortest_distances_of_other_pairs_Å": {"Al–Al": 4.0}, "lowest_mixture_of_other_formulas": [{"formula": "Y2Al", "space_group": "Pnma", "share_of_atoms": 0.714, "formation_energy_eV_per_atom": -0.336, "structure_is_from": "the Materials Project"}, {"formula": "La3Al", "space_group": "P6_3/mmc", "share_of_atoms": 0.191, "formation_energy_eV_per_atom": -0.259, "structure_is_from": "the Materials Project"}, {"formula": "Y", "share_of_atoms": 0.095}], "energy_above_that_mixture_meV_per_atom": 64}, "structure": {"cell": {"a": 5.396, "c": 23.697}, "sites": [["La", "3a", 0, 0, 0], ["Y", "6c", 0, 0, 0.1545], ["Y", "6c", 0, 0, 0.4182], ["Al", "6c", 0, 0, 0.2804]], "relaxed_in": "r²SCAN", "before_relaxation": {"source": "a calculated one from the Alexandria database", "space_group": "R-3m", "cell": {"a": 5.385, "c": 23.614}, "sites": [["La", "3a", 0, 0, 0], ["Y", "6c", 0, 0, 0.1545], ["Y", "6c", 0, 0, 0.4187], ["Al", "6c", 0, 0, 0.2811]]}}, "notes_on_the_results": {"notes": ["No lower state came from starting with parallel spins. The first, coarse run had moments, which died in the relaxation."]}, "run_times": {"relaxation_and_ground_state": ["The learned potential PET-MAD, first guess at the structure, which DFT may not use (7 atoms): 12 s on 4 vCPUs (Intel Xeon).", "r²SCAN single point, 5 runs (7 atoms): from 5 s (196 k-points, light settings) to 14 s (500 k-points) on 4 vCPUs (AMD EPYC), summing to 44 s.", "r²SCAN relaxation, 2 runs (7 atoms, 196 k-points, spin-polarised, 6 steps): 12 to 17 s each on 16 vCPUs (AMD EPYC).", "r²SCAN single point with band energies (7 atoms, 256 k-points, bands at 150 k-points): 7 s on 16 vCPUs (AMD EPYC).", "Together these used 13 vCPU-minutes."]}}